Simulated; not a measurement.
{"property": "adsorption energy", "adsorbate": "AlMe2(OiPr)", "adsorbate_name": "isopropoxodimethylaluminium", "adsorbate_formula": "C5H13AlO", "surface": "bare monoclinic ZrO₂(-111)", "series": ["Adsorption of compounds of Al on bare monoclinic ZrO₂(-111), changing the ligands", "Adsorption of AlMe2(OiPr) on bare oxides, changing the oxide", "Adsorption of AlMe2(OiPr) on monoclinic ZrO₂(-111), changing how the surface is ended"], "definition": "The energy of the slab with one adsorbate, less those of the relaxed clean slab and the free adsorbate, so that a negative one means binding. It has no zero-point, thermal or spin–orbit term.", "method": "Plane-wave PAW DFT, with a dipole correction and Gaussian smearing of 0.01 eV, extrapolated to none. r²SCAN+rVV10 relaxed the slabs at a cutoff of 570 eV with the Γ point. rev-vdW-DF2, RPBE-D3, HSE06-D3 and ωB97M-V are self-consistent single points on those structures, at 510 eV (570 for ωB97M-V). D3 is the dftd3 library's, with zero damping for RPBE and Becke–Johnson damping for HSE06. The free adsorbate is in a box, at Γ, relaxed from a conformer that the learned potential OrbMol chose. The DFT code's cutoffs are the middle of a smooth edge, and its single points have its search for lower electronic states. The slab's runs have no spin, and that with the adsorbate was tested for a magnetic state.", "slab": "The slab was cut from the bulk crystal, with 3 trilayers, of which the lowest is held. Its back is bare and relaxed. Its cell has 72 O and 36 Zr, and one adsorbate on one side, which is 0.75 per nm².", "search": "The learned potential PET-MAD with D3 and another learned potential proposed poses from 240 starts and 48 further moves. DFT took a few steps in 10 trials, and went on to relax 4. The search was for the whole molecule, and didn't look for its reactions, whose products may lie much lower. Starts were put in contact, so a barrier may lie between the gas and a structure here.", "known_errors": "Against 25 measured energies of small molecules on bare MgO, TiO₂ and ZnO, r²SCAN+rVV10 passed our check. It missed them by 0.12 eV on average (20% of their mean), always binding too strongly, and changes between like cases by 0.08 eV (23%). The other methods' errors in the energies were 9% in rev-vdW-DF2, 17% in RPBE-D3, 24% in HSE06-D3 and 19% in ωB97M-V. None of those adsorbates had Al, so this case counts as unchecked. In 76 adsorptions of molecules on silicon and, less often, its oxide and nitride, mostly weak ones, the mean differences from our values corrected to CCSD(T) were 8% (0.05 eV) for r²SCAN+rVV10, 10% for rev-vdW-DF2, 12% for ωB97M-V, 15% for RPBE-D3 and 17% for HSE06-D3. In 70 random cases, two searches that were at least as thorough as this one differed by over 0.05 eV in five (by up to 1.2 eV, or about 50%), and in a sixth only one of them found a minimum with the molecule whole. So a lower structure is missed in a few per cent or more. In 25 cases, 1.3 to 2 times the area moved the energy by 0.02 eV on average (1%), and 0.19 at most. In 27 cases on nine crystalline faces, a slab half as thick again moved it by 0.01 eV on average (1%) and 0.08 at most, but on rutile TiO₂(110) the thickness moved it by up to 0.3 eV (12%).", "notes": ["The energies count from a single molecule, but its vapour can be largely dimers or larger clusters, from which it would bind less strongly."], "adsorption_energy_eV": {"r²SCAN+rVV10": -3.37, "rev-vdW-DF2": -2.9, "RPBE-D3": -2.79, "HSE06-D3": -3.6, "ωB97M-V": -3.47}, "agreement": "The 5 functionals agree on the sign. They span 0.81 eV, or 24% of r²SCAN+rVV10's value.", "log10_of_the_desorption_rate_per_s": {"about": "Only an estimate, which takes the binding energy for the barrier. Its prefactor of 1e16 per second is assumed, and could be off by two or three powers of ten. Each 0.1 eV of error in the energy is about another, and r²SCAN+rVV10 mostly binds too strongly, so the true rate is probably higher, and may lie outside the range. A reaction may come first.", "150 °C": {"r²SCAN+rVV10": -24, "range_over_the_functionals": [-27, -17]}, "300 °C": {"r²SCAN+rVV10": -14, "range_over_the_functionals": [-16, -9]}}, "in_r²SCAN+rVV10": {"geometry": {"about": "A bond here is a distance within 0.4 Å of the sum of two covalent radii, or 0.3 Å with H.", "binding": "Its O is bonded to 1 Zr of the surface; its Al is bonded to 1 O of the surface.", "bonds_to_the_surface": {"adsorbate O (which had bonds to 1 C and 1 Al) to surface Zr (which had bonds to 6 O)": {"ang": [2.18], "bond_index_ICOBI": [0.48]}, "adsorbate Al (which had bonds to 2 C and 1 O) to surface O (which had bonds to 3 Zr)": {"ang": [1.81], "bond_index_ICOBI": [0.53]}}, "height_of_its_lowest_O_over_the_outermost_O_ang": 0.87, "its_most_changed_bonds_free_and_adsorbed_ang": {"Al–O": [[1.698, 1.834]], "Al–C": [[1.94, 1.967], [1.949, 1.976]], "C–O": [[1.416, 1.443]]}, "largest_move_in_the_slab_but_for_H_ang": {"O": 0.25}, "shortest_distance_to_its_periodic_images_ang": 6.36}, "parts_of_the_energy_eV": {"straining_the_slab": 0.52, "straining_the_adsorbate": 0.78, "between_its_periodic_images_without_the_slab": 0.0, "joining_the_two_in_those_shapes": -4.67}, "rVV10's_term_within_the_whole_eV": -0.63, "bader_charges_e": {"net_on_the_adsorbate's_atoms": 0.12, "at_its_closest_bonds_before_and_after": {"adsorbate O (which had bonds to 1 C and 1 Al)": [-1.43, -1.37], "surface Zr (which had bonds to 6 O)": [2.65, 2.68], "adsorbate Al (which had bonds to 2 C and 1 O)": [2.4, 2.46], "surface O (which had bonds to 3 Zr)": [-1.36, -1.52]}}, "dipole_of_the_free_adsorbate_debye": 0.88, "shift_of_the_vacuum_level_on_adsorption_eV": -0.37, "other_relaxed_structures": [{"binding": "Its O is bonded to 1 Zr of the surface; its Al is bonded to 1 O of the surface.", "closest_bonds": ["adsorbate O (which had bonds to 1 C and 1 Al) to surface Zr (which had bonds to 6 O), 2.21 Å", "adsorbate Al (which had bonds to 2 C and 1 O) to surface O (which had bonds to 2 Zr), 1.78 Å"], "energy_from_the_same_zero_eV": -3.31}, {"binding": "Its O is bonded to 1 Zr of the surface; its Al is bonded to 1 O of the surface; 1 of its C is bonded to 1 Zr of the surface.", "closest_bonds": ["adsorbate O (which had bonds to 1 C and 1 Al) to surface Zr (which had bonds to 6 O), 2.20 Å", "adsorbate Al (which had bonds to 2 C and 1 O) to surface O (which had bonds to 3 Zr), 1.79 Å"], "energy_from_the_same_zero_eV": -3.29}], "structure": {"about": "In Å, from the slab's nearest atom, with z along the outward normal.", "cell_ang": [[11.97, 0.0, 0.0], [-4.981, 11.115, 0.0], [0.0, 0.0, 33.0]], "adsorbate": ["Al -0.31 0.08 1.78", "C 0.15 -1.68 2.53", "H 1.10 -2.08 2.14", "H -0.61 -2.45 2.39", "H 0.33 -1.59 3.61", "C 0.45 1.72 2.56", "H 1.52 1.61 2.79", "H -0.07 1.84 3.52", "H 0.31 2.70 2.08", "C -3.25 1.97 2.79", "C -3.18 0.55 2.29", "C -3.07 -0.48 3.40", "O -2.08 0.39 1.37", "H -4.14 2.10 3.41", "H -3.29 2.69 1.97", "H -2.38 2.21 3.41", "H -4.09 0.32 1.71", "H -3.02 -1.49 2.98", "H -2.17 -0.30 4.00", "H -3.93 -0.42 4.06"], "nearest_atoms_of_the_slab": ["O 0.00 0.00 0.00", "Zr -2.10 0.46 -0.80", "O -0.09 3.90 0.03", "O -4.06 -0.10 -0.67", "O -3.06 4.73 0.51", "O 2.64 1.09 0.50", "O -0.77 -3.62 0.04", "Zr 1.11 2.01 -0.37", "O -3.24 2.27 -0.68", "O -3.73 -2.58 0.51", "Zr 0.47 -2.09 -0.64", "O -6.43 0.14 0.07", "Zr -5.25 1.68 -0.70", "O 2.48 -1.46 -0.61", "O 1.70 -3.81 -0.43", "Zr -5.29 -1.76 -0.42", "O 2.36 3.66 -0.42", "O -1.59 -1.53 -1.39", "O -5.83 3.77 -0.02", "Zr -1.97 3.92 -0.94", "O -0.83 1.99 -1.56"]}}, "orbital_levels_from_the_vacuum_eV": {"about": "A thin slab's edges differ from a thick crystal's, and may be those of either face. An empty level within 1.2 eV of the vacuum is left out.", "r²SCAN+rVV10": {"clean_slab_over_the_whole_zone": {"highest_filled": -6.85, "lowest_empty": -2.74}, "free_adsorbate": {"highest_filled": -6.43}, "with_the_adsorbate_on_the_mesh": {"highest_filled": -6.5, "lowest_empty": -2.37, "shares_of_those_on_the_adsorbate": [0.75, 0.01]}}, "HSE06": {"clean_slab_over_the_whole_zone": {"highest_filled": -7.54, "lowest_empty": -2.34}, "free_adsorbate": {"highest_filled": -7.13}, "with_the_adsorbate_on_the_mesh": {"highest_filled": -7.11, "lowest_empty": -1.99, "shares_of_those_on_the_adsorbate": [0.9, 0.01]}}}, "runs_below": "They are those on the slab with its adsorbate, and any that ran out of memory. The references' had like inputs, and are left out with their warnings. The first steps were stopped after six on purpose, which the DFT code can call a failure.", "run_times": ["run in the DFT code that needed more memory, 4 runs: 39 to 381 s each on 8 vCPUs (AMD EPYC, Intel Xeon).", "relaxations with a learned potential, and not DFT (128 atoms): 45 s on one shared H100.", "search for poses with the learned potential PET-MAD-S 1.6.0 and D3 (128 atoms): 1,734 s on 16 vCPUs (AMD EPYC).", "r²SCAN+rVV10 first steps from several poses in the DFT code, 3 runs (128 atoms): 357 to 723 s each on 8 vCPUs (AMD EPYC).", "r²SCAN+rVV10 relaxation, 4 runs (128 atoms): 80 to 462 s each on 8 vCPUs (AMD EPYC).", "r²SCAN+rVV10 single point, 3 runs (128 atoms): 135 to 232 s each on 16 vCPUs (AMD EPYC).", "rev-vdW-DF2 and RPBE single points (128 atoms): 75 s on 8 vCPUs (AMD EPYC).", "HSE06 single point (128 atoms): 19 s on one H200.", "ωB97M-V single point (128 atoms): 37 s on one H200."]}